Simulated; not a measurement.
{"material": "amorphous B₀.₇Al₀.₃O₁.₅ on GaN", "family": "amorphous insulators on GaN and silicon carbide", "design": {"channel": "GaN", "host": "B", "guest": "Al", "share": 0.3, "nitrogen": 0}, "what": "one cell of amorphous B₀.₇Al₀.₃O₁.₅", "formula": "Al15B35O75", "method": "Quenched from the melt with the learned potential PET-MAD, which also gave the vibrations, and relaxed with its cell in r²SCAN (our DFT code). The gap with vibrations is from one snapshot, so its difference from the gap at rest is noisy. A gap is at Γ. It passes over one filled level for every 20 anions, and up to as many empty ones that are spread over fewer than ten atoms. The optical permittivity is from r²SCAN in VASP.", "check_against_measurements": {"summary": "Barriers for holes were compared with 18 photoemission values from three groups, mostly of simple oxides on GaN. A change of insulator within one group's values was 0.63 eV off, against 1.03 eV for predicting no change, but among the metal oxides alone it was hardly better than predicting no change. Barriers for electrons failed the same check (1.6 eV off, no better than no change), and oxynitrides, the interface's own dipole and the other properties are unchecked.", "properties": {"barrier for holes": {"bar": "missed, with an error in a change of 0.63 eV, where 0.5 was allowed and predicting no change gives 1.03", "least_change_taken_as_resolved": "0.65 eV"}}, "failed": {"barrier for electrons": "an error in a change of 1.63 eV, against a bar of 0.50 and 1.60 for predicting no change"}}, "known_limit": "Against 12 measured cases on GaN and SiC, ten of this method's conduction edges were within about 0.8 eV, as often high as low. MgO's was about 3 eV too low, and that of an oxide of Al and Ti 1.5 eV too high. So a change in the barrier for electrons between insulators was no better than predicting none.", "caveats": ["By our own rule, a cell is partly crystallised if its cations' strongest Bragg peak is over half a perfect crystal's. Glassy ones have 0.15 to 0.4 of it, and some lie between.", "The hybrid's gaps of these glasses can miss those of real films by about 2 eV either way. Silica's is 9.9 eV against a measured 8.9 (Afanas'ev and Stesmans, 2000), and MgO's barriers on GaN are 2.3 eV for holes and 0.1 for electrons, against a measured 1.2 and 2.8 (Supardan and colleagues, 2019)."], "quench_ps": 14.1, "partly_crystallised": false, "density_g_cm3": 2.023, "optical_permittivity_zz": 2.149, "gap_ev": {"r2scan": 5.704, "hse06": 6.866, "dielectric_dependent_pbe0": 9.84, "dielectric_dependent_pbe0_with_vibrations": 9.41}, "cations": {"Al": {"anions_around": 4.2, "median_bond_angstrom": 1.766}, "B": {"anions_around": 3.114, "median_bond_angstrom": 1.376}}, "largest_force_left_ev_angstrom": 0.032, "structure_from_learned_potential": {"lattice_angstrom": [[11.79, 0.0, 0.0], [0.0, 11.79, 0.0], [0.0, 0.0, 11.79]], "sites_fractional": [["O", 0.3211, 0.5091, 0.1316], ["O", 0.8607, 0.9488, 0.3737], ["B", 0.6682, 0.1278, 0.5945], ["O", 0.5043, 0.4251, 0.844], ["B", 0.0951, 0.7571, 0.3437], ["O", 0.1063, 0.2548, 0.4169], ["O", 0.3696, 0.165, 0.4953], ["Al", 0.4693, 0.2599, 0.5385], ["Al", 0.0782, 0.1421, 0.502], ["O", 0.1464, 0.6929, 0.7892], ["O", 0.9794, 0.025, 0.1716], ["O", 0.4228, 0.8957, 0.0952], ["B", 0.4872, 0.9958, 0.0832], ["Al", 0.6682, 0.3364, 0.4613], ["O", 0.9059, 0.1884, 0.057], ["Al", 0.4859, 0.9562, 0.6145], ["O", 0.3631, 0.6146, 0.9691], ["B", 0.1146, 0.601, 0.3859], ["O", 0.8826, 0.8058, 0.155], ["Al", 0.9678, 0.3274, 0.0869], ["O", 0.9003, 0.6686, 0.2961], ["O", 0.2999, 0.4134, 0.5086], ["O", 0.7843, 0.0441, 0.1463], ["B", 0.0624, 0.8915, 0.0012], ["O", 0.4887, 0.8533, 0.7174], ["O", 0.9873, 0.6602, 0.6832], ["Al", 0.2355, 0.4349, 0.6462], ["O", 0.6855, 0.3615, 0.781], ["O", 0.7763, 0.1522, 0.6195], ["O", 0.4293, 0.0946, 0.0725], ["O", 0.8569, 0.4604, 0.7785], ["Al", 0.8456, 0.146, 0.9181], ["B", 0.6164, 0.394, 0.8653], ["O", 0.8993, 0.0562, 0.7998], ["O", 0.0606, 0.8552, 0.3093], ["O", 0.1064, 0.4928, 0.4016], ["Al", 0.9292, 0.9064, 0.2533], ["B", 0.1812, 0.2182, 0.0854], ["O", 0.6857, 0.4082, 0.1661], ["O", 0.1555, 0.1182, 0.767], ["B", 0.494, 0.804, 0.4343], ["O", 0.3436, 0.0584, 0.8969], ["B", 0.0939, 0.0323, 0.1352], ["B", 0.7555, 0.541, 0.5401], ["O", 0.6009, 0.9899, 0.0943], ["O", 0.0589, 0.5013, 0.7827], ["B", 0.3453, 0.1174, 0.9935], ["O", 0.9089, 0.8479, 0.5413], ["B", 0.9438, 0.9545, 0.8439], ["O", 0.1518, 0.1269, 0.1555], ["B", 0.5934, 0.6467, 0.1257], ["O", 0.0256, 0.2011, 0.6396], ["B", 0.2362, 0.7694, 0.7763], ["B", 0.4607, 0.7527, 0.7543], ["O", 0.5869, 0.7492, 0.4842], ["O", 0.8969, 0.6091, 0.1044], ["O", 0.8839, 0.1702, 0.2646], ["O", 0.721, 0.0818, 0.9588], ["O", 0.6779, 0.6078, 0.5886], ["O", 0.8489, 0.6044, 0.4801], ["O", 0.1973, 0.0625, 0.5312], ["B", 0.892, 0.697, 0.1788], ["B", 0.8413, 0.5948, 0.3595], ["O", 0.9351, 0.8562, 0.7909], ["O", 0.4571, 0.9008, 0.4791], ["O", 0.768, 0.5193, 0.3158], ["B", 0.8028, 0.3602, 0.8007], ["B", 0.7646, 0.4216, 0.2506], ["O", 0.3857, 0.557, 0.3182], ["O", 0.933, 0.4425, 0.0013], ["O", 0.8566, 0.2693, 0.8403], ["B", 0.9212, 0.5556, 0.0065], ["B", 0.8446, 0.2721, 0.2787], ["O", 0.9922, 0.973, 0.9481], ["Al", 0.9081, 0.108, 0.6572], ["B", 0.5787, 0.6484, 0.5387], ["B", 0.9515, 0.5113, 0.8176], ["O", 0.0648, 0.6952, 0.4501], ["O", 0.6497, 0.5746, 0.0552], ["O", 0.1334, 0.9378, 0.0824], ["O", 0.7548, 0.4293, 0.5327], ["B", 0.4506, 0.6596, 0.2733], ["O", 0.4813, 0.587, 0.539], ["O", 0.9584, 0.042, 0.5256], ["Al", 0.1918, 0.3691, 0.3998], ["B", 0.3528, 0.6066, 0.0797], ["O", 0.4438, 0.7549, 0.3403], ["B", 0.3265, 0.4804, 0.2425], ["B", 0.4399, 0.3928, 0.7496], ["O", 0.3407, 0.7144, 0.763], ["O", 0.5551, 0.6156, 0.2304], ["O", 0.357, 0.0357, 0.6498], ["B", 0.8845, 0.1098, 0.1563], ["O", 0.1118, 0.3097, 0.0862], ["O", 0.1907, 0.3036, 0.6895], ["O", 0.2727, 0.2082, 0.0161], ["O", 0.2859, 0.3857, 0.2859], ["O", 0.7492, 0.314, 0.3348], ["O", 0.9317, 0.6077, 0.8979], ["O", 0.1562, 0.6674, 0.2966], ["O", 0.6531, 0.3915, 0.9747], ["B", 0.1275, 0.2103, 0.7061], ["Al", 0.4057, 0.5843, 0.8331], ["Al", 0.2677, 0.0229, 0.7774], ["O", 0.5644, 0.7512, 0.0825], ["B", 0.6618, 0.4597, 0.0668], ["O", 0.6053, 0.04, 0.6256], ["O", 0.0616, 0.7835, 0.972], ["O", 0.46, 0.312, 0.6764], ["O", 0.5234, 0.664, 0.7905], ["O", 0.8817, 0.3665, 0.216], ["O", 0.3838, 0.7, 0.1527], ["O", 0.2224, 0.8807, 0.7807], ["Al", 0.9491, 0.7105, 0.5502], ["Al", 0.0073, 0.737, 0.8402], ["O", 0.6151, 0.2117, 0.5251], ["O", 0.1665, 0.5621, 0.6262], ["Al", 0.4205, 0.4863, 0.4532], ["B", 0.3052, 0.0892, 0.5531], ["B", 0.7012, 0.0412, 0.064], ["B", 0.4589, 0.79, 0.1068], ["B", 0.9077, 0.9422, 0.4768], ["B", 0.0944, 0.5965, 0.7093], ["O", 0.5206, 0.3742, 0.4452], ["O", 0.3497, 0.4701, 0.7446]]}, "structure_after_r2scan": {"lattice_angstrom": [[11.768, -0.484, 0.092], [-0.484, 11.604, -0.224], [0.092, -0.224, 11.944]], "sites_fractional": [["O", 0.3304, 0.4898, 0.1272], ["O", 0.8687, 0.9211, 0.3782], ["B", 0.6582, 0.1452, 0.591], ["O", 0.5138, 0.4408, 0.8297], ["B", 0.1244, 0.7751, 0.3475], ["O", 0.0876, 0.2655, 0.4337], ["O", 0.362, 0.1546, 0.4939], ["Al", 0.4725, 0.251, 0.5273], ["Al", 0.0621, 0.1503, 0.5154], ["O", 0.1387, 0.6674, 0.8042], ["O", 0.9799, 0.0281, 0.1895], ["O", 0.4197, 0.8821, 0.0929], ["B", 0.475, 0.9947, 0.0921], ["Al", 0.6616, 0.3427, 0.4359], ["O", 0.9078, 0.1721, 0.0672], ["Al", 0.463, 0.9669, 0.6178], ["O", 0.3872, 0.6015, 0.972], ["B", 0.1391, 0.6182, 0.3826], ["O", 0.9143, 0.7977, 0.1561], ["Al", 0.9747, 0.3186, 0.0779], ["O", 0.9453, 0.6609, 0.287], ["O", 0.298, 0.4115, 0.5034], ["O", 0.7808, 0.0234, 0.1568], ["B", 0.0302, 0.9108, 0.9816], ["O", 0.4657, 0.8692, 0.7209], ["O", 0.9972, 0.6551, 0.6751], ["Al", 0.2412, 0.4249, 0.6438], ["O", 0.6668, 0.321, 0.8597], ["O", 0.7648, 0.1725, 0.6257], ["O", 0.4143, 0.0853, 0.0722], ["O", 0.8294, 0.4271, 0.7982], ["Al", 0.846, 0.1069, 0.9305], ["B", 0.6097, 0.4138, 0.8879], ["O", 0.86, 0.0277, 0.7813], ["O", 0.0882, 0.8705, 0.314], ["O", 0.1229, 0.5078, 0.3938], ["Al", 0.9524, 0.8982, 0.2636], ["B", 0.1866, 0.2266, 0.0778], ["O", 0.7183, 0.4212, 0.1319], ["O", 0.1418, 0.1073, 0.7772], ["B", 0.4795, 0.8099, 0.442], ["O", 0.334, 0.0477, 0.8938], ["B", 0.0837, 0.0529, 0.1312], ["B", 0.7617, 0.5596, 0.5167], ["O", 0.5844, 0.0092, 0.1259], ["O", 0.0278, 0.4778, 0.7589], ["B", 0.3387, 0.109, 0.9906], ["O", 0.9301, 0.849, 0.5487], ["B", 0.9025, 0.9323, 0.8257], ["O", 0.1493, 0.1478, 0.1604], ["B", 0.6218, 0.6777, 0.1605], ["O", 0.018, 0.1979, 0.6596], ["B", 0.2277, 0.7532, 0.7866], ["B", 0.4505, 0.7643, 0.7571], ["O", 0.5751, 0.7728, 0.4926], ["O", 0.9544, 0.6042, 0.0961], ["O", 0.8712, 0.1695, 0.2727], ["O", 0.7133, 0.0515, 0.9747], ["O", 0.6994, 0.6448, 0.5531], ["O", 0.8725, 0.6066, 0.4661], ["O", 0.1751, 0.0684, 0.5343], ["B", 0.9347, 0.6897, 0.1722], ["B", 0.8712, 0.5945, 0.3473], ["O", 0.9069, 0.8276, 0.7828], ["O", 0.4336, 0.9028, 0.4858], ["O", 0.7882, 0.5234, 0.3003], ["B", 0.7839, 0.3241, 0.8404], ["B", 0.7818, 0.426, 0.229], ["O", 0.3896, 0.5444, 0.3138], ["O", 0.9414, 0.4288, 0.9928], ["O", 0.8474, 0.2371, 0.8604], ["B", 0.943, 0.5441, 0.9984], ["B", 0.8397, 0.2734, 0.2698], ["O", 0.941, 0.9714, 0.9351], ["Al", 0.885, 0.1125, 0.6629], ["B", 0.5881, 0.6645, 0.5251], ["B", 0.9304, 0.4879, 0.8144], ["O", 0.0932, 0.7116, 0.4523], ["O", 0.7083, 0.6241, 0.1089], ["O", 0.1073, 0.9781, 0.0464], ["O", 0.7386, 0.4467, 0.5143], ["B", 0.4536, 0.6567, 0.2795], ["O", 0.5016, 0.5807, 0.5243], ["O", 0.9336, 0.0502, 0.5282], ["Al", 0.1844, 0.3747, 0.3998], ["B", 0.3705, 0.5897, 0.0798], ["O", 0.4341, 0.751, 0.3483], ["B", 0.3262, 0.465, 0.2374], ["B", 0.452, 0.3979, 0.7349], ["O", 0.3354, 0.7106, 0.784], ["O", 0.5674, 0.6301, 0.2512], ["O", 0.3315, 0.0356, 0.6494], ["B", 0.8792, 0.0987, 0.169], ["O", 0.1196, 0.3143, 0.0654], ["O", 0.1995, 0.291, 0.6955], ["O", 0.2767, 0.2054, 0.0106], ["O", 0.2715, 0.3723, 0.2791], ["O", 0.7393, 0.32, 0.308], ["O", 0.9292, 0.5917, 0.8919], ["O", 0.185, 0.6884, 0.2982], ["O", 0.6335, 0.4919, 0.9733], ["B", 0.1237, 0.2006, 0.7185], ["Al", 0.419, 0.5838, 0.8319], ["Al", 0.2503, 0.0126, 0.779], ["O", 0.5825, 0.7735, 0.1143], ["B", 0.6881, 0.5105, 0.0725], ["O", 0.5802, 0.0654, 0.6272], ["O", 0.0439, 0.8033, 0.9513], ["O", 0.4741, 0.3166, 0.661], ["O", 0.5231, 0.6837, 0.7777], ["O", 0.8928, 0.364, 0.2081], ["O", 0.4003, 0.6856, 0.1571], ["O", 0.2066, 0.8628, 0.774], ["Al", 0.9721, 0.7136, 0.5474], ["Al", 0.999, 0.7276, 0.8274], ["O", 0.6189, 0.2157, 0.5062], ["O", 0.1695, 0.5468, 0.6333], ["Al", 0.425, 0.4781, 0.4451], ["B", 0.2866, 0.0877, 0.555], ["B", 0.6926, 0.0281, 0.0828], ["B", 0.4695, 0.7878, 0.1183], ["B", 0.909, 0.9355, 0.4826], ["B", 0.0878, 0.5776, 0.7081], ["O", 0.5131, 0.3629, 0.4266], ["O", 0.3623, 0.4698, 0.7318]]}, "run_times": ["r²SCAN and HSE06 on the channel's crystal in our DFT code (4 atoms): 11 s on 16 vCPUs (Intel Xeon).", "melt, quench and vibrations of the glass with PET-MAD, 6 runs (125 atoms): 2,327 to 3,425 s each on 4 vCPUs (AMD EPYC).", "r²SCAN relaxation of the glass in our DFT code, 6 runs (125 atoms): 206 to 721 s each on 16 vCPUs (AMD EPYC, Intel Xeon).", "levels of the glass in our DFT code, once with HSE06 and twice with dielectric-dependent PBE0, 6 runs (125 atoms): 221 to 334 s each on 16 vCPUs (AMD EPYC).", "melt and quench of the insulator on the channel with PET-MAD, 10 runs (312 atoms): 1,132 to 2,478 s each on 16 vCPUs (AMD EPYC, Intel Xeon).", "r²SCAN relaxation of the stack in our DFT code, 10 runs (402 atoms): 334 to 1,125 s each on 16 vCPUs (AMD EPYC, Intel Xeon)."]}